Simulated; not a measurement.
{"formula": "BaAu2Zn2", "space_group": "P4/nmm", "property": "plasma frequency and Fermi velocity", "method": {"name": "r²SCAN", "program": "The DFT code and BoltzTraP2 26.3.1", "known_error": "In our tests on 28 metals, its plasma frequencies missed the measured ones by 13% in the median and were mostly too high, most of all in the magnets Fe and FeSn, at 1.7 and 2.6 times the measured."}, "notes": ["BoltzTraP2 interpolated the bands from 594 irreducible k-points. The sums over the Fermi surface are at 300 K, without spin–orbit coupling. The plasma frequency is Drude's, unscreened. All electrons are taken to have one mean free path λ, which isn't calculated. Correlations that make electrons heavier are left out."], "structure": {"origin_choice": 2, "cell": {"a": 4.755, "c": 10.03}, "sites": [["Ba", "2c", 0.25, 0.25, 0.2456], ["Au", "2a", 0.75, 0.25, 0], ["Au", "2c", 0.25, 0.25, 0.6193], ["Zn", "2b", 0.75, 0.25, 0.5], ["Zn", "2c", 0.25, 0.25, 0.8834]], "relaxed_in": "r²SCAN", "starting_structure": "a calculated one from the Open Quantum Materials Database"}, "values": {"plasma_frequency_eV": 4.53, "rms_fermi_velocity_1e5_m_per_s": 6.54, "resistivity_times_mean_free_path_1e-16_ohm_m2": 16.8, "lowest_plasma_frequency_eV": 3.68, "highest_plasma_frequency_eV": 4.9, "resistivity_times_mean_free_path_along_best_axis_1e-16_ohm_m2": 14.4, "resistivity_times_mean_free_path_along_worst_axis_1e-16_ohm_m2": 25.1}, "ground_state": {"method": "r²SCAN", "program": "dft", "energy_above_hull_meV_per_atom": 14, "magnetic_order": "none"}, "notes_on_the_results": {"notes": ["The plasma frequency is 4.90 eV in the ab plane and 3.68 along c, with a root mean square of 4.53. On their own k-mesh, these sums have 0.42 states per eV and atom at the Fermi level.", "The resistivity times λ is 14.4 × 10⁻¹⁶ Ω m² in the ab plane and 25.1 along c, with a harmonic mean of 16.8."]}, "run_times": {"this_property": ["r²SCAN single point with band energies (10 atoms, 192 k-points, bands at 42 k-points): 22 s on 4 vCPUs (AMD EPYC).", "r²SCAN single point with band energies, 6 runs (10 atoms, 192 k-points): from 13 s (bands at 234 k-points) to 19 s (bands at 594 k-points) on 16 vCPUs (AMD EPYC), summing to 1.7 min.", "BoltzTraP2, band interpolation and Boltzmann transport, 4 runs (10 atoms, 8 bands): from 9 s (42 irreducible k-points) to 11 s (234 irreducible k-points) on 4 vCPUs (Intel Xeon), summing to 39 s.", "Together these used 31 vCPU-minutes."]}}